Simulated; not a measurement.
{"formula": "ScCl3", "space_group": "R-3", "property": "relaxed structure and ground state", "method": {"name": "PBE0", "program": "dft", "in_general": "The crystal is relaxed with density functional theory in a plane-wave PAW code, using PBE0, a hybrid functional with a quarter of exact exchange, with spin. DFT starts from a learned potential's guess (PET-MAD or PET-OMat) where that lies near the starting structure, and from the starting structure too where the guess goes far. A few collinear magnetic orders are tried wherever a moment survives, and the relaxation keeps the starting symmetry unless such an order lowers it. All this is at 0 K, for perfectly ordered crystals, without zero-point energy, spin–orbit coupling, a Hubbard U or long-range dispersion forces. Here r²SCAN relaxes each crystal first and searches its magnetic orders. PBE0 then relaxes it again on a coarser k-mesh, and its energy is corrected to the usual mesh by the change that r²SCAN shows between the two. In HSE06, where we tested it, that leaves an error of about 2 meV per atom in an insulator, and up to 20 in a metal. Where both functionals give a crystal no moments and a gap of over 0.15 eV, and r²SCAN shows that the coarser mesh displaces its structure, that is corrected in the same way."}, "structure": {"cell": {"a": 6.453, "c": 20.287}, "sites": [["Sc", "6c", 0, 0, 0.1667], ["Cl", "18f", 0, 0.3672, 0.5698]], "relaxed_in": "PBE0", "starting_structure": "a measured one from the Crystallography Open Database", "before_relaxation": {"space_group": "R-3", "cell": {"a": 6.378, "c": 17.79}, "sites": [["Sc", "6c", 0, 0, 0.1667], ["Cl", "18f", 0.001, 0.3457, 0.5791]]}}, "values": {"volume_Å3_per_atom": 30.49, "density_g_per_cm3": 2.06, "formation_energy_eV_per_atom": -2.34, "band_gap_eV": 6.27, "least_direct_gap_eV": 6.27, "magnetic_order": "none"}, "measured": ["Measured at 293 K: a = 6.378 Å and c = 17.790 Å (Acta Chemica Scandinavica, 1994; COD 1558410). The relaxed volume is 16.7% larger. In the measured cell, the relaxed fractional coordinates put every atom within 0.22 Å of its measured place."], "notes_on_the_results": {"notes": ["Relaxed ScCl₃: space group R-3, 8 atoms in the primitive cell, 30.49 Å³ per atom, 2.06 g/cm³", "Neighbours: Sc has 6 Cl at 2.49 Å [ScCl₆ octahedron, angles 83 to 96°]. Cl has 2 Sc at 2.49 Å (97° apart). The shortest Sc–Sc distance is 3.73 Å.", "The strongest bonds, judged by their lengths, form layers, and the shortest contact between those is Cl–Cl at 4.43 Å.", "Formation energy: −2.340 eV per atom, from hcp Sc (space group P6_3/mmc, ferromagnetic in the lowest state that our search found in PBE0, unlike the real metal) and Cl₂ molecules.", "Magnetism: no moments.", "r²SCAN had relaxed the crystal to 27.24 Å³ per atom.", "Band gap (PBE0): 6.27 eV, direct, at the zone-boundary point k = (0.5, 0, 0.5). The valence bands are as high at the zone-boundary point k = (0, 0.5, 1), to within 0.01 eV. The conduction bands are as low at a point near k = (0.57, −0.29, 0.2), to within 0.01 eV. On this structure r²SCAN's gap is 4.40 eV, from the zone-boundary point k = (0.5, 0, 0.5) to a point near k = (0.57, −0.29, 0.2), and its least direct gap is 4.42 eV. Here k is in the reciprocal axes of the conventional cell."]}, "run_times": {"this_calculation": ["r²SCAN single point, 3 runs (8 atoms): from 5 s (16 k-points) to 9 s (196 k-points) on 4 vCPUs (AMD EPYC), summing to 23 s.", "r²SCAN relaxation (8 atoms, 50 k-points, 6 steps): 14 s on 4 vCPUs (AMD EPYC).", "r²SCAN relaxation (8 atoms, 200 k-points, 2 steps): 3 s on 16 vCPUs (AMD EPYC).", "PBE0 relaxation, 2 runs (8 atoms, 16 k-points): 11 s (2 steps) and 26 s (10 steps) on 16 vCPUs.", "r²SCAN single point with band energies, 3 runs (8 atoms, 50 k-points): from 10 s (bands at 48 k-points) to 11 s (bands at 65 k-points) on 4 vCPUs (AMD EPYC), summing to 31 s.", "PBE0 single point with band energies (8 atoms, 25 k-points, bands at 3 k-points): 18 s on 16 vCPUs (Intel Xeon).", "Together these used 20 vCPU-minutes."]}}